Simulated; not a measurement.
{"formula": "Ca6NiBi2", "space_group": "P-62m", "property": "Bader charges", "method": {"name": "r²SCAN+rVV10, with Bader's analysis of the density", "program": "our DFT code", "known_error": "In our tests on over 100 crystals, our DFT code's and VASP's mean charges of an element differed by 0.01 e in the median, and by about 0.3 e at most, in perchlorates, where our DFT code's match a calculation with all the electrons."}, "notes": ["Sites are numbered by element in the order of the structure's list, and are given only where an element's atoms differ by 0.05 e or more.", "A Bader charge is not an oxidation state: in a salt it's usually smaller, and in an alloy it also counts how the atoms share the space.", "Our own script averages the atoms' charges, and gives any maximum of the density on a bond between two like atoms of a non-metal or metalloid to those atoms.", "The values leave out spin–orbit coupling.", "The remaining notes are on the crystal's structure and ground state.", "Without spin–orbit coupling, the gap in r²SCAN+rVV10 of a compound of Pb, Bi or Po can be far wider than the real one, as it is in PbTe and Bi₂Te₃.", "r²SCAN+rVV10 can choose the wrong magnetic order, or give one to a crystal that really has none."], "caution": "The crystal's structure or ground state is in some doubt; see the notes after the results.", "values": {"mean_charges_e": {"Ca": 1.26, "Ni": -3.11, "Bi": -2.21}, "charges_of_unlike_sites_e": {"Ca1": 1.31, "Ca2": 1.2}, "mean_basin_volumes_Å3": {"Ca": 17.4, "Ni": 55.6, "Bi": 56.9}}, "structure": {"cell": {"a": 8.327, "c": 4.556}, "sites": [["Ca", "3f", 0.4029, 0, 0], ["Ca", "3g", 0.7597, 0, 0.5], ["Ni", "1a", 0, 0, 0], ["Bi", "2d", "1/3", "2/3", 0.5]], "relaxed_in": "r²SCAN+rVV10", "starting_structure": "a calculated one from the Alexandria database"}, "ground_state": {"method": "r²SCAN+rVV10", "program": "our DFT code", "energy_above_hull_meV_per_atom": 75, "magnetic_order": "antiferromagnetic"}, "notes_on_the_results": {"notes": ["The remaining notes are on the crystal's structure and ground state.", "In its magnetic order, a distortion strains the crystal by up to 1.0% and shifts atoms by up to 0.07 Å, which is averaged out in the structure that is given."]}, "run_times": {"this_property": ["Our DFT code, r²SCAN+rVV10 single point with Bader charges (18 atoms, 72 k-points, spin-polarised): 10 min on 16 vCPUs (AMD EPYC)."]}}